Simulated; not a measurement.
{"material": "amorphous Hf₂Y₂O₇ on GaN", "family": "amorphous insulators on GaN and silicon carbide", "design": {"channel": "GaN", "host": "Y", "guest": "Hf", "share": 0.5, "nitrogen": 0}, "what": "one cell of amorphous Hf₂Y₂O₇", "formula": "Hf18Y18O63", "method": "Quenched from the melt with the learned potential PET-MAD, which also gave the vibrations, and relaxed with its cell in r²SCAN (our DFT code). The gap with vibrations is from one snapshot, so its difference from the gap at rest is noisy. A gap is at Γ. It passes over one filled level for every 20 anions, and up to as many empty ones that are spread over fewer than ten atoms. The optical permittivity is from r²SCAN in VASP.", "check_against_measurements": {"summary": "Barriers for holes were compared with 18 photoemission values from three groups, mostly of simple oxides on GaN. A change of insulator within one group's values was 0.63 eV off, against 1.03 eV for predicting no change, but among the metal oxides alone it was hardly better than predicting no change. Barriers for electrons failed the same check (1.6 eV off, no better than no change), and oxynitrides, the interface's own dipole and the other properties are unchecked.", "properties": {"barrier for holes": {"bar": "missed, with an error in a change of 0.63 eV, where 0.5 was allowed and predicting no change gives 1.03", "least_change_taken_as_resolved": "0.65 eV"}}, "failed": {"barrier for electrons": "an error in a change of 1.63 eV, against a bar of 0.50 and 1.60 for predicting no change"}}, "known_limit": "Against 12 measured cases on GaN and SiC, ten of this method's conduction edges were within about 0.8 eV, as often high as low. MgO's was about 3 eV too low, and that of an oxide of Al and Ti 1.5 eV too high. So a change in the barrier for electrons between insulators was no better than predicting none.", "caveats": ["By our own rule, a cell is partly crystallised if its cations' strongest Bragg peak is over half a perfect crystal's. Glassy ones have 0.15 to 0.4 of it, and some lie between.", "The hybrid's gaps of these glasses can miss those of real films by about 2 eV either way. Silica's is 9.9 eV against a measured 8.9 (Afanas'ev and Stesmans, 2000), and MgO's barriers on GaN are 2.3 eV for holes and 0.1 for electrons, against a measured 1.2 and 2.8 (Supardan and colleagues, 2019)."], "quench_ps": 14.1, "partly_crystallised": false, "density_g_cm3": 7.103, "optical_permittivity_zz": 3.992, "gap_ev": {"r2scan": 4.504, "hse06": 5.541, "dielectric_dependent_pbe0": 6.298, "dielectric_dependent_pbe0_with_vibrations": 6.254}, "cations": {"Hf": {"anions_around": 6.222, "median_bond_angstrom": 2.11}, "Y": {"anions_around": 6.833, "median_bond_angstrom": 2.317}}, "largest_force_left_ev_angstrom": 0.023, "structure_from_learned_potential": {"lattice_angstrom": [[11.108, 0.0, 0.0], [0.0, 11.108, 0.0], [0.0, 0.0, 11.108]], "sites_fractional": [["Hf", 0.2697, 0.5017, 0.2745], ["O", 0.8434, 0.54, 0.6213], ["O", 0.0125, 0.2133, 0.7897], ["Y", 0.2307, 0.2524, 0.0999], ["Hf", 0.2776, 0.8282, 0.6814], ["Y", 0.8211, 0.1332, 0.7037], ["Y", 0.51, 0.4766, 0.4829], ["Hf", 0.2199, 0.5584, 0.6061], ["O", 0.8228, 0.313, 0.5704], ["O", 0.1726, 0.0825, 0.0132], ["O", 0.5979, 0.8085, 0.6012], ["Y", 0.1113, 0.0761, 0.6718], ["O", 0.655, 0.5163, 0.8493], ["O", 0.246, 0.3364, 0.9084], ["O", 0.9709, 0.9514, 0.0647], ["Y", 0.8147, 0.0022, 0.1846], ["Y", 0.827, 0.8677, 0.8782], ["O", 0.375, 0.6507, 0.3297], ["Hf", 0.026, 0.6347, 0.074], ["Y", 0.6378, 0.1574, 0.9558], ["O", 0.6675, 0.0974, 0.5722], ["O", 0.0558, 0.153, 0.217], ["O", 0.4544, 0.8938, 0.0915], ["O", 0.399, 0.5175, 0.8095], ["Y", 0.239, 0.2934, 0.4792], ["Hf", 0.4807, 0.7656, 0.4573], ["O", 0.698, 0.0144, 0.8147], ["O", 0.6145, 0.6579, 0.4094], ["Y", 0.3355, 0.9799, 0.935], ["Hf", 0.7443, 0.6986, 0.5735], ["Hf", 0.3296, 0.7724, 0.1782], ["O", 0.1091, 0.5414, 0.9326], ["O", 0.2079, 0.6276, 0.1452], ["O", 0.2183, 0.8585, 0.0651], ["Hf", 0.9924, 0.1096, 0.9564], ["Hf", 0.6825, 0.2329, 0.453], ["O", 0.6359, 0.3878, 0.3603], ["Hf", 0.4799, 0.0444, 0.2114], ["O", 0.5829, 0.3324, 0.5979], ["O", 0.893, 0.4819, 0.3542], ["Hf", 0.9671, 0.4527, 0.5089], ["O", 0.1932, 0.8438, 0.3011], ["O", 0.6345, 0.0442, 0.1234], ["O", 0.6468, 0.7736, 0.9069], ["O", 0.3929, 0.9262, 0.5517], ["Y", 0.5475, 0.9915, 0.6904], ["Y", 0.3044, 0.5326, 0.9741], ["O", 0.0466, 0.6286, 0.5477], ["O", 0.7267, 0.8186, 0.1777], ["O", 0.3794, 0.374, 0.3545], ["O", 0.9823, 0.9571, 0.3152], ["O", 0.9019, 0.5042, 0.1044], ["Y", 0.525, 0.3326, 0.2056], ["O", 0.1826, 0.6865, 0.7359], ["O", 0.7191, 0.2745, 0.811], ["Y", 0.5272, 0.6594, 0.7797], ["Hf", 0.9873, 0.1205, 0.4023], ["O", 0.1764, 0.489, 0.437], ["O", 0.2122, 0.9564, 0.7844], ["O", 0.3428, 0.4239, 0.594], ["O", 0.1396, 0.3925, 0.2134], ["O", 0.4608, 0.1198, 0.8328], ["O", 0.3617, 0.4221, 0.1277], ["O", 0.9748, 0.7059, 0.2303], ["O", 0.4357, 0.8853, 0.3245], ["O", 0.3698, 0.6794, 0.5776], ["Y", 0.0268, 0.7778, 0.4105], ["O", 0.0362, 0.2959, 0.437], ["Hf", 0.0618, 0.3733, 0.8611], ["Hf", 0.2732, 0.9626, 0.4157], ["O", 0.0256, 0.288, 0.0183], ["Hf", 0.7538, 0.4693, 0.9884], ["O", 0.258, 0.2075, 0.6561], ["Hf", 0.1179, 0.9757, 0.1711], ["O", 0.6166, 0.5674, 0.6287], ["O", 0.8361, 0.7474, 0.4327], ["O", 0.4214, 0.8425, 0.7955], ["Y", 0.7881, 0.6371, 0.269], ["O", 0.4323, 0.1776, 0.0964], ["O", 0.8917, 0.4567, 0.8504], ["Y", 0.3833, 0.3085, 0.7589], ["O", 0.1716, 0.103, 0.4592], ["O", 0.4317, 0.6701, 0.0595], ["O", 0.9411, 0.7167, 0.942], ["O", 0.2868, 0.0553, 0.2481], ["O", 0.5486, 0.1603, 0.3343], ["O", 0.8405, 0.7662, 0.7102], ["O", 0.0932, 0.4456, 0.6842], ["Hf", 0.5959, 0.757, 0.0695], ["O", 0.9515, 0.0036, 0.8128], ["O", 0.6688, 0.3332, 0.064], ["Hf", 0.7183, 0.417, 0.6985], ["O", 0.9456, 0.0648, 0.5634], ["O", 0.6726, 0.5911, 0.1026], ["Y", 0.9566, 0.3377, 0.2157], ["O", 0.1612, 0.8792, 0.5415], ["O", 0.8286, 0.1267, 0.0215], ["Y", 0.9813, 0.6293, 0.7606], ["O", 0.8226, 0.1736, 0.3332]]}, "structure_after_r2scan": {"lattice_angstrom": [[10.986, -0.154, -0.044], [-0.154, 11.286, -0.094], [-0.044, -0.094, 10.979]], "sites_fractional": [["Hf", 0.2695, 0.5015, 0.276], ["O", 0.8473, 0.5409, 0.6174], ["O", 0.0105, 0.2136, 0.7887], ["Y", 0.2275, 0.2558, 0.0975], ["Hf", 0.2767, 0.8302, 0.6827], ["Y", 0.8217, 0.1353, 0.7045], ["Y", 0.5154, 0.4741, 0.4818], ["Hf", 0.2352, 0.5542, 0.6243], ["O", 0.8249, 0.3132, 0.5728], ["O", 0.172, 0.082, 0.0124], ["O", 0.601, 0.804, 0.6051], ["Y", 0.1109, 0.0729, 0.6728], ["O", 0.6328, 0.5046, 0.8508], ["O", 0.2463, 0.3404, 0.9039], ["O", 0.9631, 0.9532, 0.0591], ["Y", 0.8134, 0.0049, 0.1868], ["Y", 0.8342, 0.8666, 0.8802], ["O", 0.3749, 0.6551, 0.327], ["Hf", 0.0232, 0.6311, 0.0748], ["Y", 0.6399, 0.1571, 0.9569], ["O", 0.6657, 0.0976, 0.5724], ["O", 0.0536, 0.1512, 0.2125], ["O", 0.4547, 0.8916, 0.0898], ["O", 0.3671, 0.5394, 0.7889], ["Y", 0.2403, 0.2942, 0.4784], ["Hf", 0.4816, 0.7645, 0.4544], ["O", 0.7024, 0.014, 0.8202], ["O", 0.6142, 0.654, 0.4104], ["Y", 0.3377, 0.9836, 0.9376], ["Hf", 0.7469, 0.6961, 0.5747], ["Hf", 0.3274, 0.7735, 0.1761], ["O", 0.105, 0.5405, 0.9305], ["O", 0.2061, 0.6246, 0.1453], ["O", 0.2135, 0.8568, 0.0643], ["Hf", 0.992, 0.1134, 0.9591], ["Hf", 0.6829, 0.2332, 0.4559], ["O", 0.6404, 0.3849, 0.3591], ["Hf", 0.4783, 0.0437, 0.2121], ["O", 0.5849, 0.3312, 0.5966], ["O", 0.8975, 0.4823, 0.3513], ["Hf", 0.9759, 0.4564, 0.5065], ["O", 0.1931, 0.8436, 0.302], ["O", 0.6341, 0.0461, 0.1248], ["O", 0.6505, 0.7696, 0.9037], ["O", 0.3961, 0.9229, 0.5524], ["Y", 0.55, 0.9874, 0.6937], ["Y", 0.3013, 0.5332, 0.9727], ["O", 0.0561, 0.6293, 0.548], ["O", 0.7247, 0.8201, 0.18], ["O", 0.38, 0.3751, 0.3519], ["O", 0.9839, 0.9574, 0.3144], ["O", 0.897, 0.5011, 0.1032], ["Y", 0.5216, 0.328, 0.2063], ["O", 0.1823, 0.6916, 0.7413], ["O", 0.7179, 0.2741, 0.8117], ["Y", 0.5228, 0.6631, 0.774], ["Hf", 0.9896, 0.1219, 0.4006], ["O", 0.1857, 0.4877, 0.445], ["O", 0.2149, 0.9583, 0.7847], ["O", 0.3522, 0.4174, 0.5952], ["O", 0.1372, 0.3914, 0.2161], ["O", 0.4634, 0.1187, 0.8313], ["O", 0.3628, 0.4235, 0.1263], ["O", 0.9744, 0.7065, 0.2299], ["O", 0.4374, 0.8864, 0.3241], ["O", 0.3723, 0.6817, 0.5782], ["Y", 0.029, 0.7771, 0.4151], ["O", 0.0375, 0.2968, 0.4354], ["Hf", 0.0578, 0.374, 0.8581], ["Hf", 0.2746, 0.9638, 0.4173], ["O", 0.031, 0.2905, 0.0179], ["Hf", 0.7441, 0.4691, 0.987], ["O", 0.2601, 0.206, 0.6572], ["Hf", 0.1151, 0.9735, 0.1696], ["O", 0.6209, 0.5652, 0.6318], ["O", 0.8373, 0.7471, 0.433], ["O", 0.4231, 0.8458, 0.7975], ["Y", 0.7876, 0.6348, 0.269], ["O", 0.4294, 0.1724, 0.0947], ["O", 0.8822, 0.4559, 0.8448], ["Y", 0.389, 0.3032, 0.7579], ["O", 0.1736, 0.1035, 0.4575], ["O", 0.4283, 0.671, 0.0545], ["O", 0.9402, 0.7139, 0.9442], ["O", 0.2853, 0.0507, 0.2475], ["O", 0.5432, 0.1606, 0.3382], ["O", 0.8488, 0.7657, 0.7101], ["O", 0.093, 0.4453, 0.685], ["Hf", 0.5959, 0.7561, 0.0674], ["O", 0.9533, 0.0068, 0.8119], ["O", 0.6657, 0.3337, 0.066], ["Hf", 0.7231, 0.4171, 0.7007], ["O", 0.9439, 0.0676, 0.5616], ["O", 0.6693, 0.5931, 0.1001], ["Y", 0.9491, 0.3331, 0.2129], ["O", 0.1595, 0.8859, 0.5443], ["O", 0.8322, 0.1389, 0.0322], ["Y", 0.9848, 0.6295, 0.7602], ["O", 0.8221, 0.1727, 0.3333]]}, "run_times": ["r²SCAN and HSE06 on the channel's crystal in our DFT code (4 atoms): 11 s on 16 vCPUs (Intel Xeon).", "melt, quench and vibrations of the glass with PET-MAD, 6 runs (99 atoms): 831 to 927 s each on 4 vCPUs (Intel Xeon).", "r²SCAN relaxation of the glass in our DFT code, 6 runs (99 atoms): 112 to 301 s each on 16 vCPUs (AMD EPYC, Intel Xeon).", "levels of the glass in our DFT code, once with HSE06 and twice with dielectric-dependent PBE0, 6 runs (99 atoms): 342 to 863 s each on 16 vCPUs (AMD EPYC, Intel Xeon).", "melt and quench of the insulator on the channel with PET-MAD, 10 runs (276 atoms): 702 to 2,111 s each on 16 vCPUs (AMD EPYC, Intel Xeon).", "r²SCAN relaxation of the stack in our DFT code, 10 runs (366 atoms): 474 to 1,576 s each on 16 vCPUs (AMD EPYC, Intel Xeon)."]}